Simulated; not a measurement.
{"material": "Pd(111) on Sr-ended SrVO₃(001) (cubic perovskite structure)", "family": "metal films on metallic oxides", "design": {"metal": "Pd(111)", "substrate": "SrVO3(001):Sr"}, "interface": "Pd(111) on Sr-ended SrVO₃(001) (cubic perovskite structure)", "metal_structure": "fcc", "model": "A clean film on a clean face, at 0 K. It is strained to a common cell with at least six of its atoms to a layer, and never to a smaller one or a multiple of that, even where the two lattices match, so it usually meets the face at many different sites. The work of adhesion is the work to part them, or twice the metal's surface energy if that is less. The contact angle follows from it by the Young–Dupré equation.", "method": "r²SCAN+rVV10 with PAW at 450 eV, in the DFT code. The learned potential PET-MAD searched for the face's reconstruction and the film's placing, and DFT relaxed the lowest that it found, with the ceramic's lower half held and the film's outer layers rigid. There is no dipole correction. Each material's crystal and surface energy, and an insulator's band edges, were calculated once beforehand, and aren't among this design's timed runs.", "check_against_measurements": {"summary": "No measurement of wetting was found for these crystals, so the values are unchecked. On insulating oxides and halides, the same method's changes were 0.73 J/m² off, against 0.84 for predicting none.", "properties": {}}, "warnings": ["This face's ending names its highest atoms, or an ionic crystal's highest cation, which needn't make up its whole outer plane."], "caution": "Some of these results are doubtful; see the notes after them.", "work_of_adhesion_J_per_m2": 1.5, "work_to_part_J_per_m2": 1.5, "work_to_part_before_sides_relax_J_per_m2": 1.91, "work_to_part_by_PET_MAD_J_per_m2": 1.15, "given_back_as_sides_relax_J_per_m2": {"film": 0.01, "ceramic": 0.4}, "contact_angle_degrees": 102, "metal_surface_energy_J_per_m2": 1.89, "ceramic_surface_energy_mean_of_both_faces_J_per_m2": 1.51, "first_layer_above_highest_ceramic_atom_angstrom": 2.9, "first_layer_to_nearest_ceramic_atom": {"Pd–Sr": {"least_angstrom": 2.99, "mean_angstrom": 3.3, "film_atoms": 12, "film_atoms_near_the_least": 7, "near_means_within_angstrom": 0.35}, "Pd–O": {"least_angstrom": 2.94, "mean_angstrom": 3.41, "film_atoms": 12, "film_atoms_near_the_least": 3, "near_means_within_angstrom": 0.35}, "Pd–V": {"least_angstrom": 4.72, "mean_angstrom": 5.05, "film_atoms": 12, "film_atoms_near_the_least": 7, "near_means_within_angstrom": 0.35}}, "in_the_top_angstrom_of_a_cell_of_the_bare_face": "1 O and 1 Sr", "area_angstrom2": 72.9, "film_principal_strains": [-0.019, -0.056], "angle_as_laid_between_film_shortest_in_plane_bond_and_face_shortest_repeat_degrees": 14.0, "k_mesh": [5, 2, 1], "crystals": ["SrVO₃ is indexed in Pm-3m, with a = 3.818 Å, as DFT relaxed it. It started from the Crystallography Open Database's entry 1512117, which PET-MAD relaxed first."], "structure_relaxed_by_PET_MAD": {"cell_angstrom": [[3.818, 3.818, 0.0], [-11.453, 7.636, 0.0], [0.0, 0.0, 30.461]], "elements": ["Sr", "Sr", "Sr", "Sr", "Sr", "O", "O", "O", "O", "O", "V", "V", "V", "V", "V", "O", "O", "O", "O", "O", "O", "O", "O", "O", "O", "Sr", "Sr", "Sr", "Sr", "Sr", "O", "O", "O", "O", "O", "V", "V", "V", "V", "V", "O", "O", "O", "O", "O", "O", "O", "O", "O", "O", "Sr", "Sr", "Sr", "Sr", "Sr", "O", "O", "O", "O", "O", "V", "V", "V", "V", "V", "O", "O", "O", "O", "O", "O", "O", "O", "O", "O", "Pd", "Pd", "Pd", "Pd", "Pd", "Pd", "Pd", "Pd", "Pd", "Pd", "Pd", "Pd", "Pd", "Pd", "Pd", "Pd", "Pd", "Pd", "Pd", "Pd", "Pd", "Pd", "Pd", "Pd", "Pd", "Pd", "Pd", "Pd", "Pd", "Pd", "Pd", "Pd", "Pd", "Pd", "Pd", "Pd", "Pd", "Pd", "Pd", "Pd", "Pd", "Pd", "Pd", "Pd", "Pd", "Pd", "Pd", "Pd"], "positions_angstrom": [[-7.634, 7.633, 15.137], [-3.826, 3.829, 15.109], [-3.82, 7.636, 15.129], [-7.639, 11.459, 15.119], [-0.004, 3.83, 15.155], [-5.721, 5.722, 14.972], [-1.912, 1.916, 14.995], [-1.922, 5.741, 14.972], [-5.734, 9.552, 14.972], [-9.533, 9.533, 14.976], [-5.732, 5.732, 13.203], [-1.911, 1.914, 13.218], [-1.912, 5.731, 13.206], [-5.731, 9.549, 13.208], [-9.547, 9.548, 13.213], [-7.636, 5.729, 13.134], [0.001, 5.73, 13.142], [-3.819, 5.728, 13.123], [-7.636, 9.547, 13.124], [-0.002, 1.912, 13.144], [-5.728, 7.637, 13.133], [-1.91, 3.819, 13.139], [-5.728, 3.82, 13.122], [-9.547, 7.638, 13.124], [1.908, 3.822, 13.146], [-7.639, 7.638, 11.229], [-3.818, 3.817, 11.228], [-3.821, 7.638, 11.228], [-0.004, 0.003, 11.23], [-0.001, 3.819, 11.234], [-5.729, 5.73, 11.209], [-1.908, 1.909, 11.217], [-1.905, 5.724, 11.212], [-5.725, 9.544, 11.209], [1.904, 1.915, 11.213], [-5.727, 5.727, 9.314], [-1.909, 1.909, 9.314], [-1.909, 5.727, 9.314], [-5.727, 9.545, 9.314], [1.909, 1.909, 9.314], [-7.636, 5.727, 9.314], [0.0, 5.727, 9.314], [-3.818, 5.727, 9.314], [-7.636, 9.545, 9.314], [0.0, 1.909, 9.314], [-5.727, 7.636, 9.314], [-1.909, 3.818, 9.314], [-5.727, 3.818, 9.314], [-9.545, 7.636, 9.314], [1.909, 3.818, 9.314], [-7.633, 7.635, 7.322], [-3.815, 3.817, 7.322], [-3.815, 7.635, 7.322], [-11.451, 7.635, 7.322], [0.003, 3.817, 7.322], [-5.725, 5.724, 7.396], [-1.907, 1.906, 7.396], [-1.907, 5.724, 7.396], [-5.725, 9.542, 7.396], [-9.543, 9.542, 7.396], [-5.725, 5.73, 5.61], [-1.907, 1.912, 5.61], [-1.907, 5.73, 5.61], [-5.725, 9.548, 5.61], [1.911, 1.912, 5.61], [-7.63, 5.73, 5.5], [0.006, 5.73, 5.5], [-3.812, 5.73, 5.5], [-7.63, 9.548, 5.5], [0.006, 1.912, 5.5], [-5.715, 7.629, 5.5], [-1.897, 3.811, 5.5], [-5.715, 3.811, 5.5], [-9.533, 7.629, 5.5], [1.92, 3.811, 5.5], [-7.025, 12.795, 18.002], [-14.022, 21.695, 17.982], [-9.572, 13.423, 17.898], [-5.125, 14.695, 18.006], [-15.943, 19.797, 18.051], [-12.76, 16.615, 17.956], [-8.3, 17.871, 18.002], [-7.662, 15.33, 18.124], [-15.3, 17.243, 18.008], [-10.836, 18.508, 18.067], [-10.201, 15.972, 17.998], [-13.389, 19.155, 18.008], [-6.564, 14.232, 20.411], [-17.388, 19.321, 20.38], [-9.124, 14.864, 20.382], [-8.478, 12.33, 20.344], [-15.47, 21.24, 20.381], [-12.297, 18.051, 20.381], [-11.662, 15.514, 20.351], [-7.196, 16.791, 20.384], [-14.84, 18.691, 20.384], [-14.2, 16.148, 20.382], [-9.745, 17.414, 20.398], [-12.928, 20.597, 20.377], [-6.105, 15.686, 22.714], [-5.469, 13.141, 22.714], [-8.65, 16.323, 22.714], [-8.014, 13.777, 22.714], [-7.378, 11.232, 22.714], [-11.832, 19.504, 22.714], [-11.196, 16.959, 22.714], [-10.559, 14.414, 22.714], [-14.377, 20.14, 22.714], [-13.741, 17.595, 22.714], [-13.104, 15.05, 22.714], [-16.286, 18.232, 22.714], [-6.954, 12.717, 24.961], [-13.953, 21.625, 24.961], [-9.499, 13.353, 24.961], [-5.045, 14.626, 24.961], [-15.862, 19.716, 24.961], [-12.68, 16.535, 24.961], [-8.226, 17.807, 24.961], [-7.59, 15.262, 24.961], [-15.225, 17.171, 24.961], [-10.771, 18.444, 24.961], [-10.135, 15.898, 24.961], [-13.316, 19.08, 24.961]]}, "structure_relaxed_by_DFT": {"cell_angstrom": [[3.818, 3.818, 0.0], [-11.453, 7.636, 0.0], [0.0, 0.0, 30.461]], "elements": ["Sr", "Sr", "Sr", "Sr", "Sr", "O", "O", "O", "O", "O", "V", "V", "V", "V", "V", "O", "O", "O", "O", "O", "O", "O", "O", "O", "O", "Sr", "Sr", "Sr", "Sr", "Sr", "O", "O", "O", "O", "O", "V", "V", "V", "V", "V", "O", "O", "O", "O", "O", "O", "O", "O", "O", "O", "Sr", "Sr", "Sr", "Sr", "Sr", "O", "O", "O", "O", "O", "V", "V", "V", "V", "V", "O", "O", "O", "O", "O", "O", "O", "O", "O", "O", "Pd", "Pd", "Pd", "Pd", "Pd", "Pd", "Pd", "Pd", "Pd", "Pd", "Pd", "Pd", "Pd", "Pd", "Pd", "Pd", "Pd", "Pd", "Pd", "Pd", "Pd", "Pd", "Pd", "Pd", "Pd", "Pd", "Pd", "Pd", "Pd", "Pd", "Pd", "Pd", "Pd", "Pd", "Pd", "Pd", "Pd", "Pd", "Pd", "Pd", "Pd", "Pd", "Pd", "Pd", "Pd", "Pd", "Pd", "Pd"], "positions_angstrom": [[-7.628, 7.624, 15.082], [-3.823, 3.82, 15.082], [-3.831, 7.645, 15.085], [-7.637, 11.452, 15.085], [0.0, 3.812, 15.082], [-5.725, 5.723, 14.958], [-1.911, 1.908, 14.965], [-1.912, 5.729, 14.957], [-5.731, 9.546, 14.955], [-9.543, 9.541, 14.956], [-5.727, 5.723, 13.183], [-1.911, 1.908, 13.185], [-1.911, 5.726, 13.189], [-5.731, 9.545, 13.183], [-9.545, 9.542, 13.187], [-7.637, 5.725, 13.125], [-0.002, 5.726, 13.126], [-3.82, 5.726, 13.12], [-7.637, 9.544, 13.119], [-0.002, 1.908, 13.127], [-5.729, 7.634, 13.126], [-1.911, 3.817, 13.127], [-5.728, 3.817, 13.121], [-9.546, 7.635, 13.12], [1.906, 3.817, 13.127], [-7.637, 7.635, 11.226], [-3.818, 3.817, 11.226], [-3.819, 7.635, 11.227], [-0.002, 0.0, 11.226], [-0.001, 3.817, 11.228], [-5.728, 5.727, 11.221], [-1.91, 1.908, 11.225], [-1.909, 5.725, 11.218], [-5.726, 9.543, 11.22], [1.906, 1.91, 11.219], [-5.727, 5.727, 9.314], [-1.909, 1.909, 9.314], [-1.909, 5.727, 9.314], [-5.727, 9.545, 9.314], [1.909, 1.909, 9.314], [-7.636, 5.727, 9.314], [0.0, 5.727, 9.314], [-3.818, 5.727, 9.314], [-7.636, 9.545, 9.314], [0.0, 1.909, 9.314], [-5.727, 7.636, 9.314], [-1.909, 3.818, 9.314], [-5.727, 3.818, 9.314], [-9.545, 7.636, 9.314], [1.909, 3.818, 9.314], [-7.633, 7.635, 7.322], [-3.815, 3.817, 7.322], [-3.815, 7.635, 7.322], [-11.451, 7.635, 7.322], [0.003, 3.817, 7.322], [-5.725, 5.724, 7.396], [-1.907, 1.906, 7.396], [-1.907, 5.724, 7.396], [-5.725, 9.542, 7.396], [-9.543, 9.542, 7.396], [-5.725, 5.73, 5.61], [-1.907, 1.912, 5.61], [-1.907, 5.73, 5.61], [-5.725, 9.548, 5.61], [1.911, 1.912, 5.61], [-7.63, 5.73, 5.5], [0.006, 5.73, 5.5], [-3.812, 5.73, 5.5], [-7.63, 9.548, 5.5], [0.006, 1.912, 5.5], [-5.715, 7.629, 5.5], [-1.897, 3.811, 5.5], [-5.715, 3.811, 5.5], [-9.533, 7.629, 5.5], [1.92, 3.811, 5.5], [-7.041, 12.812, 17.987], [-14.04, 21.714, 17.971], [-9.59, 13.447, 17.903], [-5.139, 14.715, 17.993], [-15.957, 19.812, 18.019], [-12.777, 16.633, 17.947], [-8.319, 17.895, 17.995], [-7.678, 15.352, 18.069], [-15.317, 17.262, 17.98], [-10.856, 18.53, 18.042], [-10.221, 15.994, 17.99], [-13.407, 19.173, 17.981], [-6.568, 14.239, 20.362], [-17.392, 19.329, 20.341], [-9.124, 14.871, 20.338], [-8.483, 12.337, 20.317], [-15.474, 21.246, 20.342], [-12.301, 18.058, 20.339], [-11.665, 15.52, 20.321], [-7.199, 16.796, 20.34], [-14.843, 18.697, 20.338], [-14.204, 16.155, 20.34], [-9.748, 17.42, 20.361], [-12.932, 20.604, 20.337], [-6.096, 15.675, 22.673], [-5.46, 13.13, 22.673], [-8.642, 16.312, 22.673], [-8.005, 13.766, 22.673], [-7.369, 11.221, 22.673], [-11.823, 19.493, 22.673], [-11.187, 16.948, 22.673], [-10.55, 14.403, 22.673], [-14.368, 20.13, 22.673], [-13.732, 17.584, 22.673], [-13.096, 15.039, 22.673], [-16.277, 18.221, 22.673], [-6.945, 12.706, 24.92], [-13.944, 21.614, 24.92], [-9.49, 13.342, 24.92], [-5.036, 14.615, 24.92], [-15.853, 19.705, 24.92], [-12.672, 16.524, 24.92], [-8.217, 17.796, 24.92], [-7.581, 15.251, 24.92], [-15.217, 17.16, 24.92], [-10.763, 18.433, 24.92], [-10.126, 15.887, 24.92], [-13.308, 19.069, 24.92]]}, "notes_on_the_results": {"known_limit": "The work to part is the strained film's, while the metal's surface energy is the unstrained one. The contact angle, the cap on the work of adhesion and any interface energy therefore mix the two, and may be biased where the strain changes the film's area by over 5%, as it does in this cell. The size of that bias wasn't calculated. There is no Hubbard U, and no spin unless the metal is a magnet, so the oxide's metal ions at the cut face may be poorly described. "}, "run_times": ["search of a film's placings with PET-MAD (123 atoms): 59 s on 16 vCPUs (Intel Xeon).", "r²SCAN+rVV10 relaxation of a slab, 5 runs (48 to 123 atoms): 96 to 414 s each on 16 vCPUs (AMD EPYC, Intel Xeon)."]}